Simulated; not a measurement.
{"formula": "BaZrF6", "space_group": "R-3", "property": "refractive index and optical absorption", "method": {"name": "r²SCAN by independent particles, moved to HSE06's gap, without excitons, local fields, phonons or spin–orbit coupling", "program": "dft", "known_error": "In our tests on 54 crystals with direct gaps over 1.2 eV, it missed the refractive index measured below the gap by 3% on average, while Abbe numbers were about a quarter too high, and absorption near the edge was often only half the measured."}, "notes": ["The onsets rest on HSE06's gap, which is too narrow in such halides, and leave out excitons, which lower a real edge and so take back part of that error. In our tests on five, that gap lay from 1.5 eV under the measured edge of absorption to 0.3 above it.", "Coordinates of k are in the reciprocal axes of the conventional cell.", "The remaining notes are on the crystal's structure and ground state.", "The gap of a halide in r²SCAN is typically 25 to 35% too narrow, by our tests."], "values": {"refractive_index_at_long_wavelengths": 1.55, "electronic_permittivity": 2.39, "refractive_index_at_589_nm": 1.56, "refractive_index_at_589_nm_by_polarisation": {"across c": 1.54, "along c": 1.58}, "birefringence_at_long_wavelengths": 0.034, "birefringence_at_589_nm": 0.035, "abbe_number": 85, "onset_of_direct_absorption_at_1_per_μm_eV": 9.12, "onset_above_band_gap_eV": 0.16, "onset_of_direct_absorption_at_10_per_μm_eV": 9.17, "direct_absorption_at_589_nm_per_μm": 0, "efficiency_of_an_ideal_solar_cell_0.5_μm_thick_by_direct_absorption_percent": 0.0}, "structure": {"cell": {"a": 7.421, "c": 7.487}, "sites": [["Ba", "3a", 0, 0, 0], ["Zr", "3b", 0, 0, 0.5], ["F", "18f", 0.0647, 0.2369, 0.6684]], "relaxed_in": "r²SCAN", "starting_structure": "a calculated one from the Open Quantum Materials Database"}, "ground_state": {"method": "r²SCAN", "program": "dft", "energy_above_hull_meV_per_atom": 37, "magnetic_order": "none"}, "notes_on_the_results": {"notes": ["Every transition is moved up by 1.55 eV, which makes the least direct gap 9.12 eV, as in HSE06. The band gap in HSE06 is 8.96 eV, and without phonons nothing is absorbed between the two.", "The transition across r²SCAN's least direct gap, at a point near k = (0.32, −0.28, 0.92), is weak: its Kane energy 2|p|²/m is 0.15 eV, as a mean over polarisations (0.19 across c and 0.07 along c). The first transition at that point whose mean Kane energy is 1 eV or more lies 0.83 eV higher. But absorption is strong just above that gap, so the transition across the least direct gap doesn't describe the edge.", "The polarisations' onsets lie close together: their spread, from where one reaches 1 per μm to where all do, is 0.01 eV.", "Up to 16 eV, the mean ε₂, smoothed by 0.1 eV, has peaks of 3.4 at 10.0 eV and 3.5 at 12.9 eV.", "The remaining notes are on the crystal's structure and ground state.", "The crystal lies 37 meV per atom above another structure of this formula, a measured one (COD 2106543) in space group P2_1/c."]}, "run_times": {"this_property": ["HSE06 single point with band energies (8 atoms, 54 k-points, bands at 4 k-points): 14 s on 16 vCPUs (Intel Xeon).", "r²SCAN single point with independent-particle optics (8 atoms, 160 k-points, 73 bands, k·p interpolation between the k-points): 37 s on 4 vCPUs (Intel Xeon).", "r²SCAN single point with independent-particle optics (8 atoms, 160 k-points, 1 k-point for the optics, 31 empty bands): 11 s on 4 vCPUs (Intel Xeon).", "Together these used 6.9 vCPU-minutes."]}}